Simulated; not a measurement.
{"material": "amorphous Ge₀.₉Al₀.₁O₁.₉₅ on GaN", "family": "amorphous insulators on GaN and silicon carbide", "design": {"channel": "GaN", "host": "Ge", "guest": "Al", "share": 0.1, "nitrogen": 0}, "what": "one periodic stack of amorphous Ge₀.₉Al₀.₁O₁.₉₅ and GaN(0001), with two interfaces", "formula": "Al4Ga120Ge36H18N120O87", "method": "Quenched from the melt with the learned potential PET-MAD, and partly relaxed in r²SCAN with the channel's inner planes held. The barriers use this stack's line-up, HSE06 edges for the channel, and dielectric-dependent PBE0 edges for the vibrating glass. The channel is two mirrored halves, whose backs are capped with hydrogen and face each other across a gap.", "check_against_measurements": {"summary": "Barriers for holes were compared with 18 photoemission values from three groups, mostly of simple oxides on GaN. A change of insulator within one group's values was 0.63 eV off, against 1.03 eV for predicting no change, but among the metal oxides alone it was hardly better than predicting no change. Barriers for electrons failed the same check (1.6 eV off, no better than no change), and oxynitrides, the interface's own dipole and the other properties are unchecked.", "properties": {"barrier for holes": {"bar": "missed, with an error in a change of 0.63 eV, where 0.5 was allowed and predicting no change gives 1.03", "least_change_taken_as_resolved": "0.65 eV"}}, "failed": {"barrier for electrons": "an error in a change of 1.63 eV, against a bar of 0.50 and 1.60 for predicting no change"}}, "known_limit": "Against 12 measured cases on GaN and SiC, ten of this method's conduction edges were within about 0.8 eV, as often high as low. MgO's was about 3 eV too low, and that of an oxide of Al and Ti 1.5 eV too high. So a change in the barrier for electrons between insulators was no better than predicting none.", "caveats": ["By our own rule, a cell is partly crystallised if its cations' strongest Bragg peak is over half a perfect crystal's. Glassy ones have 0.15 to 0.4 of it, and some lie between.", "The hybrid's gaps of these glasses can miss those of real films by about 2 eV either way. Silica's is 9.9 eV against a measured 8.9 (Afanas'ev and Stesmans, 2000), and MgO's barriers on GaN are 2.3 eV for holes and 0.1 for electrons, against a measured 1.2 and 2.8 (Supardan and colleagues, 2019)."], "quench_ps": 14.1, "partly_crystallised": false, "strongest_bragg_peak_of_the_cations": 0.361, "barriers_ev": {"electrons": 1.343, "holes": 2.256}, "r2scan_gap_at_one_k_point_ev": 2.218, "largest_force_left_ev_angstrom": 0.099, "structure_from_learned_potential": {"lattice_angstrom": [[9.567, 5.524, 0.0], [-9.567, 5.524, 0.0], [0.0, 0.0, 48.296]], "sites_fractional": [["Ga", 0.9989, 0.4984, 0.5794], ["Ga", 0.1702, 0.8324, 0.5813], ["Ga", 0.0009, 0.9999, 0.5824], ["Ga", 0.1637, 0.3339, 0.5821], ["Ga", 0.3316, 0.6619, 0.5791], ["Ga", 0.3283, 0.1674, 0.5794], ["Ga", 0.5018, 0.499, 0.5806], ["Ga", 0.6612, 0.8368, 0.5832], ["Ga", 0.5043, 0.9965, 0.5807], ["Ga", 0.6678, 0.3325, 0.5797], ["Ga", 0.8366, 0.6688, 0.5805], ["Ga", 0.8327, 0.1709, 0.5813], ["N", 0.1668, 0.6666, 0.5659], ["N", 0.338, 0.0036, 0.569], ["N", 0.1632, 0.1664, 0.5672], ["N", 0.3341, 0.4941, 0.5678], ["N", 0.4964, 0.8279, 0.5664], ["N", 0.5001, 0.3315, 0.5678], ["N", 0.6665, 0.6699, 0.5682], ["N", 0.8324, 0.0004, 0.5698], ["N", 0.6657, 0.1672, 0.5669], ["N", 0.8303, 0.4992, 0.5673], ["N", 0.0044, 0.836, 0.5682], ["N", 0.0017, 0.3339, 0.5665], ["Ga", 0.1668, 0.6669, 0.5267], ["Ga", 0.3342, 0.0, 0.5277], ["Ga", 0.1654, 0.1668, 0.5273], ["Ga", 0.333, 0.4986, 0.5274], ["Ga", 0.4999, 0.8322, 0.5269], ["Ga", 0.5003, 0.3334, 0.5271], ["Ga", 0.6665, 0.6676, 0.5278], ["Ga", 0.833, 0.9998, 0.5284], ["Ga", 0.6668, 0.1667, 0.527], ["Ga", 0.8333, 0.5001, 0.527], ["Ga", 0.0011, 0.8341, 0.5277], ["Ga", 0.0007, 0.3335, 0.527], ["N", 0.0, 0.5, 0.5139], ["N", 0.1667, 0.8333, 0.5139], ["N", 0.0, 0.0, 0.5139], ["N", 0.1667, 0.3333, 0.5139], ["N", 0.3333, 0.6667, 0.5139], ["N", 0.3333, 0.1667, 0.5139], ["N", 0.5, 0.5, 0.5139], ["N", 0.6667, 0.8333, 0.5139], ["N", 0.5, 0.0, 0.5139], ["N", 0.6667, 0.3333, 0.5139], ["N", 0.8333, 0.6667, 0.5139], ["N", 0.8333, 0.1667, 0.5139], ["Ga", 0.0, 0.5, 0.4734], ["Ga", 0.1667, 0.8333, 0.4734], ["Ga", 0.0, 0.0, 0.4734], ["Ga", 0.1667, 0.3333, 0.4734], ["Ga", 0.3333, 0.6667, 0.4734], ["Ga", 0.3333, 0.1667, 0.4734], ["Ga", 0.5, 0.5, 0.4734], ["Ga", 0.6667, 0.8333, 0.4734], ["Ga", 0.5, 0.0, 0.4734], ["Ga", 0.6667, 0.3333, 0.4734], ["Ga", 0.8333, 0.6667, 0.4734], ["Ga", 0.8333, 0.1667, 0.4734], ["N", 0.1667, 0.6667, 0.4601], ["N", 0.3333, 1.0, 0.4601], ["N", 0.1667, 0.1667, 0.4601], ["N", 0.3333, 0.5, 0.4601], ["N", 0.5, 0.8333, 0.4601], ["N", 0.5, 0.3333, 0.4601], ["N", 0.6667, 0.6667, 0.4601], ["N", 0.8333, 1.0, 0.4601], ["N", 0.6667, 0.1667, 0.4601], ["N", 0.8333, 0.5, 0.4601], ["N", 0.0, 0.8333, 0.4601], ["N", 1.0, 0.3333, 0.4601], ["Ga", 0.1667, 0.6667, 0.4196], ["Ga", 0.3333, 1.0, 0.4196], ["Ga", 0.1667, 0.1667, 0.4196], ["Ga", 0.3333, 0.5, 0.4196], ["Ga", 0.5, 0.8333, 0.4196], ["Ga", 0.5, 0.3333, 0.4196], ["Ga", 0.6667, 0.6667, 0.4196], ["Ga", 0.8333, 1.0, 0.4196], ["Ga", 0.6667, 0.1667, 0.4196], ["Ga", 0.8333, 0.5, 0.4196], ["Ga", 0.0, 0.8333, 0.4196], ["Ga", 1.0, 0.3333, 0.4196], ["N", 0.0, 0.5, 0.4064], ["N", 0.1667, 0.8333, 0.4064], ["N", 0.0, 0.0, 0.4064], ["N", 0.1667, 0.3333, 0.4064], ["N", 0.3333, 0.6667, 0.4064], ["N", 0.3333, 0.1667, 0.4064], ["N", 0.5, 0.5, 0.4064], ["N", 0.6667, 0.8333, 0.4064], ["N", 0.5, 0.0, 0.4064], ["N", 0.6667, 0.3333, 0.4064], ["N", 0.8333, 0.6667, 0.4064], ["N", 0.8333, 0.1667, 0.4064], ["Ga", 0.0, 0.5, 0.3658], ["Ga", 0.1667, 0.8333, 0.3658], ["Ga", 0.0, 0.0, 0.3658], ["Ga", 0.1667, 0.3333, 0.3658], ["Ga", 0.3333, 0.6667, 0.3658], ["Ga", 0.3333, 0.1667, 0.3658], ["Ga", 0.5, 0.5, 0.3658], ["Ga", 0.6667, 0.8333, 0.3658], ["Ga", 0.5, 0.0, 0.3658], ["Ga", 0.6667, 0.3333, 0.3658], ["Ga", 0.8333, 0.6667, 0.3658], ["Ga", 0.8333, 0.1667, 0.3658], ["N", 0.1667, 0.6667, 0.3526], ["N", 0.3333, 1.0, 0.3526], ["N", 0.1667, 0.1667, 0.3526], ["N", 0.3333, 0.5, 0.3526], ["N", 0.5, 0.8333, 0.3526], ["N", 0.5, 0.3333, 0.3526], ["N", 0.6667, 0.6667, 0.3526], ["N", 0.8333, 1.0, 0.3526], ["N", 0.6667, 0.1667, 0.3526], ["N", 0.8333, 0.5, 0.3526], ["N", 0.0, 0.8333, 0.3526], ["N", 1.0, 0.3333, 0.3526], ["H", 0.3333, 1.0, 0.3315], ["H", 0.1667, 0.1667, 0.3315], ["H", 0.3333, 0.5, 0.3315], ["H", 0.5, 0.8333, 0.3315], ["H", 0.6667, 0.6667, 0.3315], ["H", 0.6667, 0.1667, 0.3315], ["H", 0.8333, 0.5, 0.3315], ["H", 0.0, 0.8333, 0.3315], ["H", 1.0, 0.3333, 0.3315], ["Ga", 0.9986, 0.498, 1.0], ["Ga", 0.1689, 0.8308, 0.9996], ["Ga", 0.9972, 0.9964, 0.0033], ["Ga", 0.1653, 0.3295, 0.9997], ["Ga", 0.3461, 0.669, 0.9971], ["Ga", 0.3297, 0.1638, 0.0009], ["Ga", 0.5016, 0.4974, 0.9974], ["Ga", 0.6694, 0.8323, 0.0014], ["Ga", 0.5011, 0.0026, 0.002], ["Ga", 0.6633, 0.3304, 0.0018], ["Ga", 0.8342, 0.6645, 0.0027], ["Ga", 0.8277, 0.1635, 0.9992], ["N", 0.173, 0.6644, 0.0115], ["N", 0.3323, 0.9994, 0.0136], ["N", 0.165, 0.1634, 0.0141], ["N", 0.3342, 0.4973, 0.0117], ["N", 0.5041, 0.8369, 0.0135], ["N", 0.4937, 0.3298, 0.0136], ["N", 0.6655, 0.6629, 0.0137], ["N", 0.8334, 0.0006, 0.0143], ["N", 0.6663, 0.1662, 0.0147], ["N", 0.8319, 0.4978, 0.0143], ["N", 0.0033, 0.8316, 0.0142], ["N", 0.9978, 0.3299, 0.0122], ["Ga", 0.1684, 0.6663, 0.0527], ["Ga", 0.3331, 0.0001, 0.054], ["Ga", 0.1671, 0.167, 0.0542], ["Ga", 0.334, 0.5001, 0.0526], ["Ga", 0.5001, 0.8333, 0.0537], ["Ga", 0.4989, 0.3335, 0.0537], ["Ga", 0.6657, 0.6654, 0.0539], ["Ga", 0.8329, 0.0005, 0.0542], ["Ga", 0.6671, 0.1666, 0.0543], ["Ga", 0.8334, 0.4995, 0.0543], ["Ga", 0.0011, 0.8332, 0.0544], ["Ga", 0.9995, 0.3325, 0.0531], ["N", 0.0, 0.5, 0.067], ["N", 0.1667, 0.8333, 0.067], ["N", 0.0, 0.0, 0.067], ["N", 0.1667, 0.3333, 0.067], ["N", 0.3333, 0.6667, 0.067], ["N", 0.3333, 0.1667, 0.067], ["N", 0.5, 0.5, 0.067], ["N", 0.6667, 0.8333, 0.067], ["N", 0.5, 0.0, 0.067], ["N", 0.6667, 0.3333, 0.067], ["N", 0.8333, 0.6667, 0.067], ["N", 0.8333, 0.1667, 0.067], ["Ga", 0.0, 0.5, 0.1076], ["Ga", 0.1667, 0.8333, 0.1076], ["Ga", 0.0, 0.0, 0.1076], ["Ga", 0.1667, 0.3333, 0.1076], ["Ga", 0.3333, 0.6667, 0.1076], ["Ga", 0.3333, 0.1667, 0.1076], ["Ga", 0.5, 0.5, 0.1076], ["Ga", 0.6667, 0.8333, 0.1076], ["Ga", 0.5, 0.0, 0.1076], ["Ga", 0.6667, 0.3333, 0.1076], ["Ga", 0.8333, 0.6667, 0.1076], ["Ga", 0.8333, 0.1667, 0.1076], ["N", 0.1667, 0.6667, 0.1208], ["N", 0.3333, 1.0, 0.1208], ["N", 0.1667, 0.1667, 0.1208], ["N", 0.3333, 0.5, 0.1208], ["N", 0.5, 0.8333, 0.1208], ["N", 0.5, 0.3333, 0.1208], ["N", 0.6667, 0.6667, 0.1208], ["N", 0.8333, 1.0, 0.1208], ["N", 0.6667, 0.1667, 0.1208], ["N", 0.8333, 0.5, 0.1208], ["N", 0.0, 0.8333, 0.1208], ["N", 1.0, 0.3333, 0.1208], ["Ga", 0.1667, 0.6667, 0.1613], ["Ga", 0.3333, 1.0, 0.1613], ["Ga", 0.1667, 0.1667, 0.1613], ["Ga", 0.3333, 0.5, 0.1613], ["Ga", 0.5, 0.8333, 0.1613], ["Ga", 0.5, 0.3333, 0.1613], ["Ga", 0.6667, 0.6667, 0.1613], ["Ga", 0.8333, 1.0, 0.1613], ["Ga", 0.6667, 0.1667, 0.1613], ["Ga", 0.8333, 0.5, 0.1613], ["Ga", 0.0, 0.8333, 0.1613], ["Ga", 1.0, 0.3333, 0.1613], ["N", 0.0, 0.5, 0.1746], ["N", 0.1667, 0.8333, 0.1746], ["N", 0.0, 0.0, 0.1746], ["N", 0.1667, 0.3333, 0.1746], ["N", 0.3333, 0.6667, 0.1746], ["N", 0.3333, 0.1667, 0.1746], ["N", 0.5, 0.5, 0.1746], ["N", 0.6667, 0.8333, 0.1746], ["N", 0.5, 0.0, 0.1746], ["N", 0.6667, 0.3333, 0.1746], ["N", 0.8333, 0.6667, 0.1746], ["N", 0.8333, 0.1667, 0.1746], ["Ga", 0.0, 0.5, 0.2151], ["Ga", 0.1667, 0.8333, 0.2151], ["Ga", 0.0, 0.0, 0.2151], ["Ga", 0.1667, 0.3333, 0.2151], ["Ga", 0.3333, 0.6667, 0.2151], ["Ga", 0.3333, 0.1667, 0.2151], ["Ga", 0.5, 0.5, 0.2151], ["Ga", 0.6667, 0.8333, 0.2151], ["Ga", 0.5, 0.0, 0.2151], ["Ga", 0.6667, 0.3333, 0.2151], ["Ga", 0.8333, 0.6667, 0.2151], ["Ga", 0.8333, 0.1667, 0.2151], ["N", 0.1667, 0.6667, 0.2284], ["N", 0.3333, 1.0, 0.2284], ["N", 0.1667, 0.1667, 0.2284], ["N", 0.3333, 0.5, 0.2284], ["N", 0.5, 0.8333, 0.2284], ["N", 0.5, 0.3333, 0.2284], ["N", 0.6667, 0.6667, 0.2284], ["N", 0.8333, 1.0, 0.2284], ["N", 0.6667, 0.1667, 0.2284], ["N", 0.8333, 0.5, 0.2284], ["N", 0.0, 0.8333, 0.2284], ["N", 1.0, 0.3333, 0.2284], ["H", 0.3333, 1.0, 0.2495], ["H", 0.1667, 0.1667, 0.2495], ["H", 0.3333, 0.5, 0.2495], ["H", 0.5, 0.8333, 0.2495], ["H", 0.6667, 0.6667, 0.2495], ["H", 0.6667, 0.1667, 0.2495], ["H", 0.8333, 0.5, 0.2495], ["H", 0.0, 0.8333, 0.2495], ["H", 1.0, 0.3333, 0.2495], ["O", 0.0119, 0.9228, 0.7071], ["O", 0.341, 0.7318, 0.7079], ["O", 0.8859, 0.422, 0.882], ["O", 0.3639, 0.1148, 0.7958], ["O", 0.0412, 0.6561, 0.9147], ["Ge", 0.093, 0.8257, 0.7004], ["O", 0.9282, 0.2217, 0.7855], ["O", 0.6496, 0.2978, 0.7899], ["O", 0.4434, 0.1035, 0.6379], ["O", 0.1002, 0.1397, 0.9125], ["O", 0.363, 0.006, 0.9113], ["Al", 0.7327, 0.8992, 0.8492], ["O", 0.8521, 0.3878, 0.7446], ["O", 0.4353, 0.3842, 0.768], ["Ge", 0.3214, 0.2832, 0.8588], ["O", 0.4978, 0.113, 0.7478], ["Ge", 0.6139, 0.934, 0.6447], ["Ge", 0.0674, 0.2355, 0.7616], ["Ge", 0.8468, 0.8203, 0.9461], ["O", 0.6039, 0.9172, 0.924], ["Ge", 0.5328, 0.4998, 0.6841], ["O", 0.6872, 0.6227, 0.6678], ["O", 0.8711, 0.1693, 0.8862], ["O", 0.4312, 0.6872, 0.9635], ["O", 0.4269, 0.8269, 0.7607], ["O", 0.8353, 0.4012, 0.6643], ["O", 0.3209, 0.2213, 0.6178], ["O", 0.212, 0.8286, 0.6181], ["Ge", 0.9672, 0.3686, 0.8111], ["Ge", 0.7652, 0.2611, 0.6409], ["O", 0.696, 0.7214, 0.9208], ["O", 0.0285, 0.0184, 0.6204], ["Ge", 0.3724, 0.0708, 0.7228], ["Ge", 0.5455, 0.7449, 0.9351], ["O", 0.2807, 0.1612, 0.7201], ["O", 0.9484, 0.8504, 0.9165], ["Ge", 0.5187, 0.1269, 0.784], ["O", 0.5625, 0.6708, 0.7474], ["O", 0.6518, 0.7936, 0.6226], ["Al", 0.7724, 0.053, 0.7952], ["O", 0.9714, 0.4916, 0.963], ["O", 0.8794, 0.694, 0.9641], ["O", 0.5867, 0.0311, 0.8011], ["Ge", 0.3231, 0.9863, 0.9456], ["Ge", 0.5984, 0.3961, 0.9417], ["O", 0.4834, 0.0139, 0.9628], ["O", 0.8374, 0.2506, 0.8334], ["O", 0.2326, 0.8892, 0.7274], ["O", 0.4328, 0.6473, 0.908], ["O", 0.8364, 0.6849, 0.6181], ["Ge", 0.4849, 0.8538, 0.8228], ["Ge", 0.6824, 0.6532, 0.6326], ["Ge", 0.3357, 0.2583, 0.7926], ["Ge", 0.0336, 0.4707, 0.7382], ["O", 0.7287, 0.9629, 0.7637], ["Ge", 0.9946, 0.5202, 0.6792], ["O", 0.0079, 0.5382, 0.6158], ["O", 0.9241, 0.4897, 0.7972], ["O", 0.9727, 0.6498, 0.6977], ["Al", 0.222, 0.6338, 0.8369], ["O", 0.1349, 0.4124, 0.756], ["O", 0.1906, 0.9068, 0.6706], ["Al", 0.2871, 0.7625, 0.7392], ["O", 0.784, 0.1242, 0.9628], ["O", 0.3629, 0.3385, 0.8243], ["O", 0.9912, 0.9894, 0.9637], ["Ge", 0.4408, 0.7277, 0.6822], ["O", 0.0363, 0.43, 0.7035], ["O", 0.6081, 0.9869, 0.6107], ["O", 0.2817, 0.1213, 0.9598], ["O", 0.161, 0.1807, 0.7814], ["Ge", 0.7887, 0.4368, 0.7731], ["Ge", 0.495, 0.1721, 0.8945], ["Ge", 0.9787, 0.6035, 0.8806], ["O", 0.423, 0.4401, 0.8764], ["O", 0.379, 0.6481, 0.8497], ["Ge", 0.1134, 0.1066, 0.7053], ["O", 0.3126, 0.6386, 0.6165], ["Ge", 0.1325, 0.1425, 0.9472], ["O", 0.6526, 0.3181, 0.6207], ["O", 0.3612, 0.1594, 0.8703], ["O", 0.159, 0.2929, 0.9625], ["Ge", 0.5712, 0.8082, 0.7673], ["O", 0.8251, 0.9852, 0.8208], ["O", 0.6569, 0.7252, 0.8664], ["O", 0.1354, 0.2159, 0.8591], ["O", 0.1164, 0.6596, 0.8591], ["O", 0.155, 0.624, 0.6631], ["O", 0.8656, 0.2482, 0.6158], ["O", 0.634, 0.2986, 0.9654], ["O", 0.4205, 0.8502, 0.6557], ["Ge", 0.9213, 0.5795, 0.941], ["O", 0.5408, 0.4938, 0.9607], ["Ge", 0.8134, 0.7677, 0.8898], ["O", 0.6472, 0.1853, 0.916], ["Ge", 0.6445, 0.073, 0.9406], ["O", 0.5535, 0.7656, 0.8031], ["O", 0.8647, 0.6659, 0.8714], ["Ge", 0.3674, 0.9777, 0.663], ["O", 0.6935, 0.1049, 0.6602], ["O", 0.6132, 0.2003, 0.8659], ["O", 0.5669, 0.4637, 0.7171], ["O", 0.1388, 0.1756, 0.6716], ["O", 0.7092, 0.8254, 0.9643], ["Ge", 0.7914, 0.2555, 0.8688], ["Ge", 0.1441, 0.1779, 0.635], ["O", 0.193, 0.8391, 0.9616], ["Ge", 0.4689, 0.6151, 0.8746], ["O", 0.409, 0.5553, 0.68], ["Ge", 0.5754, 0.5217, 0.7511], ["O", 0.1471, 0.3211, 0.6204], ["O", 0.5388, 0.4885, 0.6193], ["O", 0.6192, 0.839, 0.6747], ["O", 0.8769, 0.9431, 0.8738], ["O", 0.4808, 0.2963, 0.9163], ["O", 0.135, 0.4649, 0.8219], ["O", 0.4575, 0.0643, 0.6933], ["O", 0.5884, 0.9226, 0.8519], ["O", 0.7589, 0.5025, 0.9248], ["Ge", 0.4857, 0.2867, 0.6355], ["O", 0.4704, 0.3341, 0.6688], ["Ge", 0.0015, 0.1245, 0.8826], ["Ge", 0.1736, 0.6588, 0.6274], ["O", 0.1183, 0.6422, 0.7479], ["O", 0.3112, 0.7933, 0.8182], ["O", 0.737, 0.5589, 0.7653], ["O", 0.0259, 0.1587, 0.7285]]}, "structure_after_r2scan": {"lattice_angstrom": [[9.567, 5.524, 0.0], [-9.567, 5.524, 0.0], [0.0, 0.0, 48.296]], "sites_fractional": [["Ga", 0.9998, 0.4993, 0.5795], ["Ga", 0.1711, 0.8336, 0.5813], ["Ga", 0.0016, 0.0014, 0.5825], ["Ga", 0.1642, 0.335, 0.5817], ["Ga", 0.3328, 0.6631, 0.5793], ["Ga", 0.3285, 0.1683, 0.5797], ["Ga", 0.5023, 0.5, 0.5805], ["Ga", 0.6623, 0.8368, 0.5831], ["Ga", 0.5052, 0.9973, 0.5807], ["Ga", 0.6687, 0.3335, 0.5798], ["Ga", 0.8374, 0.6695, 0.5807], ["Ga", 0.8328, 0.1719, 0.5813], ["N", 0.168, 0.6677, 0.566], ["N", 0.3387, 0.0048, 0.5691], ["N", 0.1641, 0.1674, 0.5672], ["N", 0.335, 0.4957, 0.5678], ["N", 0.4979, 0.829, 0.5665], ["N", 0.5005, 0.3322, 0.568], ["N", 0.6674, 0.6701, 0.5682], ["N", 0.8329, 0.0014, 0.5699], ["N", 0.666, 0.1683, 0.5669], ["N", 0.8314, 0.5002, 0.5674], ["N", 0.0049, 0.8371, 0.5684], ["N", 0.002, 0.3348, 0.5665], ["Ga", 0.1669, 0.667, 0.5267], ["Ga", 0.3343, 0.0003, 0.5277], ["Ga", 0.1655, 0.1669, 0.5272], ["Ga", 0.3331, 0.4989, 0.5274], ["Ga", 0.5001, 0.8324, 0.5269], ["Ga", 0.5003, 0.3333, 0.5272], ["Ga", 0.6668, 0.6678, 0.5278], ["Ga", 0.8331, 1.0, 0.5284], ["Ga", 0.6669, 0.1669, 0.5269], ["Ga", 0.8333, 0.5003, 0.5271], ["Ga", 0.0011, 0.8343, 0.5278], ["Ga", 0.0007, 0.3337, 0.527], ["N", 0.0, 0.5, 0.5139], ["N", 0.1667, 0.8333, 0.5139], ["N", 0.0, 0.0, 0.5139], ["N", 0.1667, 0.3333, 0.5139], ["N", 0.3333, 0.6667, 0.5139], ["N", 0.3333, 0.1667, 0.5139], ["N", 0.5, 0.5, 0.5139], ["N", 0.6667, 0.8333, 0.5139], ["N", 0.5, 0.0, 0.5139], ["N", 0.6667, 0.3333, 0.5139], ["N", 0.8333, 0.6667, 0.5139], ["N", 0.8333, 0.1667, 0.5139], ["Ga", 0.0, 0.5, 0.4734], ["Ga", 0.1667, 0.8333, 0.4734], ["Ga", 0.0, 0.0, 0.4734], ["Ga", 0.1667, 0.3333, 0.4734], ["Ga", 0.3333, 0.6667, 0.4734], ["Ga", 0.3333, 0.1667, 0.4734], ["Ga", 0.5, 0.5, 0.4734], ["Ga", 0.6667, 0.8333, 0.4734], ["Ga", 0.5, 0.0, 0.4734], ["Ga", 0.6667, 0.3333, 0.4734], ["Ga", 0.8333, 0.6667, 0.4734], ["Ga", 0.8333, 0.1667, 0.4734], ["N", 0.1667, 0.6667, 0.4601], ["N", 0.3333, 1.0, 0.4601], ["N", 0.1667, 0.1667, 0.4601], ["N", 0.3333, 0.5, 0.4601], ["N", 0.5, 0.8333, 0.4601], ["N", 0.5, 0.3333, 0.4601], ["N", 0.6667, 0.6667, 0.4601], ["N", 0.8333, 1.0, 0.4601], ["N", 0.6667, 0.1667, 0.4601], ["N", 0.8333, 0.5, 0.4601], ["N", 0.0, 0.8333, 0.4601], ["N", 1.0, 0.3333, 0.4601], ["Ga", 0.1667, 0.6667, 0.4196], ["Ga", 0.3333, 1.0, 0.4196], ["Ga", 0.1667, 0.1667, 0.4196], ["Ga", 0.3333, 0.5, 0.4196], ["Ga", 0.5, 0.8333, 0.4196], ["Ga", 0.5, 0.3333, 0.4196], ["Ga", 0.6667, 0.6667, 0.4196], ["Ga", 0.8333, 1.0, 0.4196], ["Ga", 0.6667, 0.1667, 0.4196], ["Ga", 0.8333, 0.5, 0.4196], ["Ga", 0.0, 0.8333, 0.4196], ["Ga", 1.0, 0.3333, 0.4196], ["N", 0.0, 0.5, 0.4064], ["N", 0.1667, 0.8333, 0.4064], ["N", 0.0, 0.0, 0.4064], ["N", 0.1667, 0.3333, 0.4064], ["N", 0.3333, 0.6667, 0.4064], ["N", 0.3333, 0.1667, 0.4064], ["N", 0.5, 0.5, 0.4064], ["N", 0.6667, 0.8333, 0.4064], ["N", 0.5, 0.0, 0.4064], ["N", 0.6667, 0.3333, 0.4064], ["N", 0.8333, 0.6667, 0.4064], ["N", 0.8333, 0.1667, 0.4064], ["Ga", 0.0, 0.5, 0.3658], ["Ga", 0.1667, 0.8333, 0.3658], ["Ga", 0.0, 0.0, 0.3658], ["Ga", 0.1667, 0.3333, 0.3658], ["Ga", 0.3333, 0.6667, 0.3658], ["Ga", 0.3333, 0.1667, 0.3658], ["Ga", 0.5, 0.5, 0.3658], ["Ga", 0.6667, 0.8333, 0.3658], ["Ga", 0.5, 0.0, 0.3658], ["Ga", 0.6667, 0.3333, 0.3658], ["Ga", 0.8333, 0.6667, 0.3658], ["Ga", 0.8333, 0.1667, 0.3658], ["N", 0.1667, 0.6667, 0.3526], ["N", 0.3333, 1.0, 0.3526], ["N", 0.1667, 0.1667, 0.3526], ["N", 0.3333, 0.5, 0.3526], ["N", 0.5, 0.8333, 0.3526], ["N", 0.5, 0.3333, 0.3526], ["N", 0.6667, 0.6667, 0.3526], ["N", 0.8333, 1.0, 0.3526], ["N", 0.6667, 0.1667, 0.3526], ["N", 0.8333, 0.5, 0.3526], ["N", 0.0, 0.8333, 0.3526], ["N", 1.0, 0.3333, 0.3526], ["H", 0.3333, 1.0, 0.3315], ["H", 0.1667, 0.1667, 0.3315], ["H", 0.3333, 0.5, 0.3315], ["H", 0.5, 0.8333, 0.3315], ["H", 0.6667, 0.6667, 0.3315], ["H", 0.6667, 0.1667, 0.3315], ["H", 0.8333, 0.5, 0.3315], ["H", 0.0, 0.8333, 0.3315], ["H", 1.0, 0.3333, 0.3315], ["Ga", 0.9986, 0.5004, 0.9995], ["Ga", 0.1686, 0.8319, 0.9994], ["Ga", 0.9973, 0.9981, 0.0029], ["Ga", 0.1653, 0.3318, 0.9996], ["Ga", 0.345, 0.6703, 0.9971], ["Ga", 0.3287, 0.1651, 0.0008], ["Ga", 0.5022, 0.4986, 0.9979], ["Ga", 0.6692, 0.8343, 0.0018], ["Ga", 0.5002, 0.0036, 0.0016], ["Ga", 0.6629, 0.3315, 0.0016], ["Ga", 0.8344, 0.6666, 0.0025], ["Ga", 0.8272, 0.1648, 0.9988], ["N", 0.1728, 0.6662, 0.0116], ["N", 0.3318, 0.0008, 0.0134], ["N", 0.1647, 0.1651, 0.014], ["N", 0.3347, 0.4992, 0.0117], ["N", 0.5037, 0.8382, 0.0134], ["N", 0.4936, 0.3304, 0.0136], ["N", 0.6662, 0.6649, 0.0138], ["N", 0.8339, 0.0029, 0.0142], ["N", 0.6657, 0.1671, 0.0144], ["N", 0.8319, 0.4994, 0.014], ["N", 0.0036, 0.8335, 0.014], ["N", 0.9974, 0.3321, 0.0119], ["Ga", 0.1682, 0.6665, 0.0527], ["Ga", 0.333, 0.0003, 0.0539], ["Ga", 0.167, 0.1671, 0.0542], ["Ga", 0.334, 0.5003, 0.0526], ["Ga", 0.4999, 0.8336, 0.0538], ["Ga", 0.4989, 0.3334, 0.0537], ["Ga", 0.6659, 0.6657, 0.054], ["Ga", 0.833, 0.001, 0.0542], ["Ga", 0.667, 0.1667, 0.0542], ["Ga", 0.8333, 0.4997, 0.0541], ["Ga", 0.0011, 0.8334, 0.0543], ["Ga", 0.9993, 0.3329, 0.0529], ["N", 0.0, 0.5, 0.067], ["N", 0.1667, 0.8333, 0.067], ["N", 0.0, 0.0, 0.067], ["N", 0.1667, 0.3333, 0.067], ["N", 0.3333, 0.6667, 0.067], ["N", 0.3333, 0.1667, 0.067], ["N", 0.5, 0.5, 0.067], ["N", 0.6667, 0.8333, 0.067], ["N", 0.5, 0.0, 0.067], ["N", 0.6667, 0.3333, 0.067], ["N", 0.8333, 0.6667, 0.067], ["N", 0.8333, 0.1667, 0.067], ["Ga", 0.0, 0.5, 0.1076], ["Ga", 0.1667, 0.8333, 0.1076], ["Ga", 0.0, 0.0, 0.1076], ["Ga", 0.1667, 0.3333, 0.1076], ["Ga", 0.3333, 0.6667, 0.1076], ["Ga", 0.3333, 0.1667, 0.1076], ["Ga", 0.5, 0.5, 0.1076], ["Ga", 0.6667, 0.8333, 0.1076], ["Ga", 0.5, 0.0, 0.1076], ["Ga", 0.6667, 0.3333, 0.1076], ["Ga", 0.8333, 0.6667, 0.1076], ["Ga", 0.8333, 0.1667, 0.1076], ["N", 0.1667, 0.6667, 0.1208], ["N", 0.3333, 1.0, 0.1208], ["N", 0.1667, 0.1667, 0.1208], ["N", 0.3333, 0.5, 0.1208], ["N", 0.5, 0.8333, 0.1208], ["N", 0.5, 0.3333, 0.1208], ["N", 0.6667, 0.6667, 0.1208], ["N", 0.8333, 1.0, 0.1208], ["N", 0.6667, 0.1667, 0.1208], ["N", 0.8333, 0.5, 0.1208], ["N", 0.0, 0.8333, 0.1208], ["N", 1.0, 0.3333, 0.1208], ["Ga", 0.1667, 0.6667, 0.1613], ["Ga", 0.3333, 1.0, 0.1613], ["Ga", 0.1667, 0.1667, 0.1613], ["Ga", 0.3333, 0.5, 0.1613], ["Ga", 0.5, 0.8333, 0.1613], ["Ga", 0.5, 0.3333, 0.1613], ["Ga", 0.6667, 0.6667, 0.1613], ["Ga", 0.8333, 1.0, 0.1613], ["Ga", 0.6667, 0.1667, 0.1613], ["Ga", 0.8333, 0.5, 0.1613], ["Ga", 0.0, 0.8333, 0.1613], ["Ga", 1.0, 0.3333, 0.1613], ["N", 0.0, 0.5, 0.1746], ["N", 0.1667, 0.8333, 0.1746], ["N", 0.0, 0.0, 0.1746], ["N", 0.1667, 0.3333, 0.1746], ["N", 0.3333, 0.6667, 0.1746], ["N", 0.3333, 0.1667, 0.1746], ["N", 0.5, 0.5, 0.1746], ["N", 0.6667, 0.8333, 0.1746], ["N", 0.5, 0.0, 0.1746], ["N", 0.6667, 0.3333, 0.1746], ["N", 0.8333, 0.6667, 0.1746], ["N", 0.8333, 0.1667, 0.1746], ["Ga", 0.0, 0.5, 0.2151], ["Ga", 0.1667, 0.8333, 0.2151], ["Ga", 0.0, 0.0, 0.2151], ["Ga", 0.1667, 0.3333, 0.2151], ["Ga", 0.3333, 0.6667, 0.2151], ["Ga", 0.3333, 0.1667, 0.2151], ["Ga", 0.5, 0.5, 0.2151], ["Ga", 0.6667, 0.8333, 0.2151], ["Ga", 0.5, 0.0, 0.2151], ["Ga", 0.6667, 0.3333, 0.2151], ["Ga", 0.8333, 0.6667, 0.2151], ["Ga", 0.8333, 0.1667, 0.2151], ["N", 0.1667, 0.6667, 0.2284], ["N", 0.3333, 1.0, 0.2284], ["N", 0.1667, 0.1667, 0.2284], ["N", 0.3333, 0.5, 0.2284], ["N", 0.5, 0.8333, 0.2284], ["N", 0.5, 0.3333, 0.2284], ["N", 0.6667, 0.6667, 0.2284], ["N", 0.8333, 1.0, 0.2284], ["N", 0.6667, 0.1667, 0.2284], ["N", 0.8333, 0.5, 0.2284], ["N", 0.0, 0.8333, 0.2284], ["N", 1.0, 0.3333, 0.2284], ["H", 0.3333, 1.0, 0.2495], ["H", 0.1667, 0.1667, 0.2495], ["H", 0.3333, 0.5, 0.2495], ["H", 0.5, 0.8333, 0.2495], ["H", 0.6667, 0.6667, 0.2495], ["H", 0.6667, 0.1667, 0.2495], ["H", 0.8333, 0.5, 0.2495], ["H", 0.0, 0.8333, 0.2495], ["H", 1.0, 0.3333, 0.2495], ["O", 0.0074, 0.9344, 0.7057], ["O", 0.3383, 0.7396, 0.7081], ["O", 0.8853, 0.4295, 0.8815], ["O", 0.3495, 0.1177, 0.7948], ["O", 0.0348, 0.6672, 0.9133], ["Ge", 0.0899, 0.8387, 0.6989], ["O", 0.9137, 0.2275, 0.786], ["O", 0.6358, 0.3032, 0.7906], ["O", 0.4463, 0.1128, 0.6376], ["O", 0.0923, 0.1454, 0.9122], ["O", 0.3579, 0.013, 0.911], ["Al", 0.7175, 0.9057, 0.8495], ["O", 0.8413, 0.4027, 0.7455], ["O", 0.4175, 0.3866, 0.7675], ["Ge", 0.3046, 0.2873, 0.8589], ["O", 0.4935, 0.1282, 0.7475], ["Ge", 0.613, 0.9405, 0.645], ["Ge", 0.0549, 0.2437, 0.7621], ["Ge", 0.8368, 0.8223, 0.9461], ["O", 0.6045, 0.9251, 0.9238], ["Ge", 0.5292, 0.5055, 0.6846], ["O", 0.6846, 0.6259, 0.6682], ["O", 0.8601, 0.1743, 0.8873], ["O", 0.4183, 0.6921, 0.9624], ["O", 0.4189, 0.8421, 0.7603], ["O", 0.8367, 0.4081, 0.664], ["O", 0.3198, 0.2257, 0.618], ["O", 0.2128, 0.8312, 0.6181], ["Ge", 0.9527, 0.3727, 0.8122], ["Ge", 0.7669, 0.2678, 0.6407], ["O", 0.6804, 0.7193, 0.9211], ["O", 0.0287, 0.0243, 0.6205], ["Ge", 0.3686, 0.0821, 0.7222], ["Ge", 0.5354, 0.7506, 0.9348], ["O", 0.2765, 0.1719, 0.7195], ["O", 0.9327, 0.8546, 0.9158], ["Ge", 0.507, 0.132, 0.7839], ["O", 0.5437, 0.6743, 0.7482], ["O", 0.6529, 0.7959, 0.6225], ["Al", 0.7585, 0.0582, 0.7956], ["O", 0.979, 0.5065, 0.9623], ["O", 0.8746, 0.6989, 0.9638], ["O", 0.5752, 0.0376, 0.8012], ["Ge", 0.3204, 0.9902, 0.9455], ["Ge", 0.5978, 0.4021, 0.9419], ["O", 0.482, 0.0193, 0.9624], ["O", 0.8251, 0.253, 0.8345], ["O", 0.2279, 0.8998, 0.7261], ["O", 0.4189, 0.6594, 0.9076], ["O", 0.8357, 0.6844, 0.6184], ["Ge", 0.4678, 0.8566, 0.8238], ["Ge", 0.6829, 0.6563, 0.6329], ["Ge", 0.3216, 0.2614, 0.7926], ["Ge", 0.0224, 0.4818, 0.7394], ["O", 0.7169, 0.9666, 0.7643], ["Ge", 0.994, 0.5294, 0.6794], ["O", 0.0117, 0.5408, 0.6159], ["O", 0.9091, 0.4944, 0.7988], ["O", 0.9713, 0.6626, 0.6958], ["Al", 0.2035, 0.6444, 0.8362], ["O", 0.121, 0.421, 0.7574], ["O", 0.1897, 0.9194, 0.6693], ["Al", 0.2799, 0.7729, 0.7386], ["O", 0.7852, 0.1345, 0.962], ["O", 0.3503, 0.3409, 0.8244], ["O", 0.9871, 0.9917, 0.9633], ["Ge", 0.4387, 0.7352, 0.6826], ["O", 0.0286, 0.4398, 0.7048], ["O", 0.6075, 0.9904, 0.611], ["O", 0.2779, 0.1239, 0.9595], ["O", 0.1464, 0.1866, 0.7818], ["Ge", 0.7746, 0.4448, 0.7745], ["Ge", 0.4851, 0.1803, 0.8942], ["Ge", 0.9625, 0.6102, 0.8797], ["O", 0.3978, 0.4467, 0.8761], ["O", 0.3636, 0.6644, 0.8499], ["Ge", 0.1089, 0.1184, 0.7053], ["O", 0.3169, 0.6447, 0.6168], ["Ge", 0.1276, 0.1451, 0.9468], ["O", 0.6548, 0.3251, 0.6208], ["O", 0.3489, 0.1679, 0.8709], ["O", 0.1571, 0.2959, 0.9624], ["Ge", 0.5571, 0.8148, 0.7678], ["O", 0.8088, 0.9868, 0.8209], ["O", 0.6385, 0.7305, 0.8663], ["O", 0.1184, 0.2141, 0.8586], ["O", 0.0932, 0.6742, 0.8563], ["O", 0.1562, 0.628, 0.6634], ["O", 0.8656, 0.2544, 0.6154], ["O", 0.6365, 0.3044, 0.9649], ["O", 0.42, 0.8589, 0.656], ["Ge", 0.9216, 0.5888, 0.9406], ["O", 0.5376, 0.4966, 0.961], ["Ge", 0.7939, 0.7698, 0.8898], ["O", 0.6421, 0.1901, 0.9149], ["Ge", 0.6441, 0.0819, 0.94], ["O", 0.5334, 0.7679, 0.8034], ["O", 0.8399, 0.6633, 0.8716], ["Ge", 0.3671, 0.9873, 0.6626], ["O", 0.6955, 0.1119, 0.6602], ["O", 0.6037, 0.2143, 0.8657], ["O", 0.5615, 0.4726, 0.718], ["O", 0.1348, 0.1878, 0.6715], ["O", 0.7017, 0.8296, 0.9645], ["Ge", 0.7796, 0.2604, 0.87], ["Ge", 0.1441, 0.1844, 0.635], ["O", 0.1899, 0.8422, 0.9612], ["Ge", 0.4504, 0.6231, 0.8744], ["O", 0.4067, 0.5626, 0.6803], ["Ge", 0.561, 0.5277, 0.7519], ["O", 0.147, 0.3262, 0.6198], ["O", 0.5385, 0.4902, 0.6194], ["O", 0.6173, 0.8439, 0.6747], ["O", 0.8607, 0.9463, 0.8739], ["O", 0.4785, 0.3067, 0.9163], ["O", 0.1216, 0.4726, 0.8225], ["O", 0.455, 0.074, 0.6931], ["O", 0.5758, 0.9332, 0.8521], ["O", 0.7577, 0.508, 0.9248], ["Ge", 0.4871, 0.2963, 0.6354], ["O", 0.4697, 0.3407, 0.669], ["Ge", 0.9875, 0.1262, 0.8829], ["Ge", 0.1764, 0.6625, 0.6277], ["O", 0.1113, 0.6548, 0.7477], ["O", 0.2965, 0.8032, 0.8174], ["O", 0.7204, 0.5655, 0.7673], ["O", 0.021, 0.1702, 0.7286]]}, "definitions": "The barrier for holes is the channel's valence edge less the insulator's, and that for electrons is the insulator's conduction edge less the channel's. By our own rule, the glass's valence edge passes over one filled level for every 20 anions, which in oxides usually puts it 0.2 to 0.7 eV under the highest, and with nitrogen can put it further. Its conduction edge passes over up to as many empty levels that are spread over fewer than ten atoms.", "run_times": ["r²SCAN and HSE06 on the channel's crystal (4 atoms): 11 s on 16 vCPUs (Intel Xeon).", "melt, quench and vibrations of the glass with PET-MAD, 6 runs (115 atoms): 907 to 3,920 s each on 4 vCPUs (AMD EPYC, Intel Xeon).", "r²SCAN relaxation of the glass in the DFT code, 6 runs (115 atoms): 128 to 476 s each on 16 vCPUs (AMD EPYC, Intel Xeon).", "levels of the glass in the DFT code, once with HSE06 and twice with dielectric-dependent PBE0, 6 runs (115 atoms): 392 to 1,211 s each on 16 vCPUs (AMD EPYC).", "melt and quench of the insulator on the channel with PET-MAD, 10 runs (295 atoms): 743 to 2,589 s each on 16 vCPUs (AMD EPYC, Intel Xeon).", "r²SCAN relaxation of the stack in the DFT code, 10 runs (385 atoms): 401 to 747 s each on 16 vCPUs (AMD EPYC)."]}